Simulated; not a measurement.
{"formula": "Cu2CdGeTe2S2", "space_group": "C2", "property": "point defect", "of": {"defect": "Al on Ge's site"}, "method": {"name": "HSE06 supercell at one k-point, with the atoms held where r²SCAN left them after a search in PBEsol, and corrected for its size", "program": "VASP 6.6.1, with our DFT code for the band gap and the permittivities, and pydefect 0.10.1 for the correction"}, "notes": ["Charges from +1 to −1 were calculated, in a supercell of 48 atoms whose images lie 10.8 Å apart. There, at one mean-value k-point, away from Γ, VASP relaxed eight defect structures with PBEsol, and then, with r²SCAN, the best at each charge that the defect held. A relaxation stops, often at its first step in the second functional, once it is predicted to gain under 4 meV more in the first or 8 meV in the second, and that gain is counted. One that runs out of steps may have up to 50 meV left. The size correction (after Kumagai and Oba) uses a static permittivity of 12.1 to 13.6 by axis, from our DFT code's perturbation theory with r²SCAN. That functional gives this crystal a direct gap of only 0.41 eV, so the permittivity is a rough one, from a coarse k-mesh that avoids the points of high symmetry.", "Only the nearest neighbours are listed, so longer bonds may be left out.", "The remaining notes are on the crystal's structure and ground state.", "r²SCAN puts Cu's and Ag's filled d levels too high, so such a compound's gap is typically 0.6 to 1.1 eV too narrow, and can close."], "caution": "Some of these results are doubtful; see the notes after them.", "structure": {"cell": {"a": 12.505, "b": 5.831, "c": 5.839, "beta": 116.08}, "sites": [["Cu", "4c", 0.2502, 0, 0.3031], ["Cd", "2a", 0, 0.479, 0], ["Ge", "2b", 0, 0.0397, 0.5], ["Te", "4c", 0.142, 0.7794, 0.8721], ["S", "4c", 0.1306, 0.2427, 0.3984]], "relaxed_in": "r²SCAN", "starting_structure": "a calculated one from the Open Quantum Materials Database"}, "values": {"host_band_gap_eV": 1.04, "stable_charges": [0, -1], "transition_levels": [{"charges": "0/-1", "above_valence_band_eV": null, "below_conduction_band_eV": null}]}, "ground_state": {"method": "r²SCAN", "program": "our DFT code", "energy_above_hull_meV_per_atom": 41, "magnetic_order": "none"}, "notes_on_the_results": {"notes": ["VASP then ran HSE06 on two of the defect's structures and on the perfect cell, with the atoms held. Those are the states that were stable in r²SCAN or might become so, and the hybrid hasn't tested any other charge. The valence-band top is the perfect cell's highest level, moved by r²SCAN's step from its k-point to the true top, and the gap of 1.0 eV is HSE06's by our DFT code. These values leave out spin–orbit coupling, which narrows the ground state's gap by 0.05 eV.", "A carrier is widely spread in the hybrid. In so small a cell its exchange with itself and the size correction then make its level too deep, so that isn't settled. In our tests such acceptors came out 0.15 to 0.35 eV deeper than measured.", "As the Fermi level rises through the gap, the defect's charge goes from 0 to −1. (0/−1) isn't settled, and came out 0.08 eV above the valence-band top and 0.96 eV below the conduction-band bottom. No positive state was found to be stable in the gap.", "Counting from the valence-band top, the study from r²SCAN's energies, in the same gap, has (0/−1) shallow, about 0.036 eV from the valence-band top by a hydrogen-like model.", "At a charge of −1, it has 2 S at 2.27 Å and 2 Te at 2.62 Å, where Ge had 2 S at 2.30 Å and 2 Te at 2.61 Å. At a charge of 0, with one unpaired electron and 49% of the atoms' spin on four Te and four Cu, it has 2 S at 2.27 Å and 2 Te at 2.62 Å, where Ge had 2 S at 2.30 Å and 2 Te at 2.61 Å.", "At a charge of 0 a carrier has a wide orbital, which in so small a cell gains up to 0.11 eV too much by exchange with itself, so it may be bound that much less."], "on_the_method": {"known_error": "Only two deep acceptors' levels were checked, which were 0.06 and 0.13 eV deeper than measured."}}, "run_times": {"this_property": ["Our DFT code, r²SCAN single point (8 atoms, 48 k-points): 9 s on 4 vCPUs (AMD EPYC).", "Our DFT code, HSE06 single point with band energies (8 atoms, 75 k-points, bands at 1 k-point): 76 s on 16 vCPUs (AMD EPYC).", "Our DFT code, r²SCAN single point with band energies (8 atoms, 5×5×5 k-mesh, bands at 4 k-points): 16 s on 4 vCPUs (AMD EPYC).", "Our DFT code, r²SCAN DFPT permittivity and Born charges with their ground state (8 atoms, 48 k-points): 2.9 min on 16 vCPUs (AMD EPYC).", "Our DFT code, r²SCAN DFPT Γ-point phonons with their ground state (8 atoms, 48 k-points): 14 min on 16 vCPUs (AMD EPYC).", "pydefect, finite-size charge corrections, 8 runs: 2 to 3 s each on 4 vCPUs (AMD EPYC), summing to 21 s.", "Its runs, timed or not, include those on the perfect crystal, and the semilocal search for the defect's structures."]}}